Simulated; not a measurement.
{"formula": "Ni7Ir", "space_group": "Fm-3m", "property": "surface energy and work function", "of": {"face": "(1 1 0)", "terminations": ["2 Ni (out of Ni3Ir), with 4 Ni at 1.25 Å beneath it as cut", "NiIr (out of Ni3Ir), with 4 Ni at 1.25 Å beneath it as cut"]}, "method": {"name": "r²SCAN on a slab", "program": "dft", "known_error": "In our r²SCAN tests on four faces of Fe and Ni, work functions were 0.25 to 1.0 eV too low, and Fe's mean surface energy matched measurement; other magnets' are untested."}, "notes": ["The slab was started in the crystal's magnetic order, and no other was tried at the face.", "The surface stress is rough: in our test on one face of a metal, it went from 0.8 to 1.9 N/m with the mesh and the thickness.", "The moments are sizes, for each element's outermost atoms, however deep those lie. Each is within a sphere whose radius is about 0.4 of its atom's shortest bond, so a change in that bond at the face changes the value by that alone.", "The cut shares one plane's atoms unevenly between the two sides, and a face that ends in a whole plane can have very different values.", "The cut breaks 50.6 Ni–Ni (2.51 Å) and 16.9 Ni–Ir (2.51 Å) bonds per nm², for the two new faces together.", "The slab's two sides differ, so its energy and stress are their means, and any pair of numbers is in the order of the terminations.", "The slab is bare and stoichiometric. A learned potential (PET-OMat) chose its cut and starting positions, from which r²SCAN relaxed it, with its middle held. A reconstruction may have been missed, and no other thickness was tried.", "The values leave out spin–orbit coupling.", "The remaining notes are on the crystal's structure and ground state.", "r²SCAN can give a metal moments that are too large, or that the real one lacks, and can choose the wrong order."], "structure": {"cell": {"a": 7.093}, "sites": [["Ni", "4a", 0, 0, 0], ["Ni", "24d", 0, 0.25, 0.25], ["Ir", "4b", 0.5, 0.5, 0.5]], "relaxed_in": "r²SCAN", "starting_structure": "a calculated one from the Alexandria database", "slab": {"atoms": 40, "thickness_A": 12.5, "surface_cell": {"a": 5.02, "b": 7.09, "gamma": 90.0}}}, "values": {"mean_surface_energy_J_per_m2": 2.5, "work_function_eV": [4.46, 4.72], "mean_tensile_surface_stress_averaged_over_directions_N_per_m": 2.2, "outer_atoms_move_out_from_slab_middle_A": [{"Ni": -0.17}, {"Ni": -0.19, "Ir": -0.08}], "moment_within_spheres_of_topmost_atoms_μB": [{"Ni": 0.92, "Ir": 0.67}, {"Ni": 0.92, "Ir": 0.83}], "their_moment_within_spheres_in_the_crystal_μB": [{"Ni": 0.88, "Ir": 0.62}, {"Ni": 0.82, "Ir": 0.62}]}, "ground_state": {"method": "r²SCAN", "program": "dft", "energy_above_hull_meV_per_atom": 16, "magnetic_order": "ferromagnetic"}, "notes_on_the_results": {"notes": ["Another cut of this face gives 2.5 J/m², as the mean of its two sides.", "Another cut of this face gives 2.53 J/m²."]}, "run_times": {"this_property": ["The learned potential PET-OMat, first guess at the structure, which DFT may not use (8 atoms): 8 s on 4 vCPUs (AMD EPYC).", "The learned potential PET-OMat, screening and relaxations of candidate slabs, 3 runs (at most 96 atoms): from 22 s (1 face) to 67 s (7 faces) on 16 vCPUs, summing to 2.1 min.", "r²SCAN relaxation in a fixed cell, 5 runs (spin-polarised, cell with vacuum): from 49 s (24 atoms, 64 k-points, 4 steps) to 6.5 min (40 atoms, 48 k-points, 8 steps) on 16 vCPUs (AMD EPYC), summing to 14 min.", "r²SCAN single point, 5 runs (spin-polarised, cell with vacuum): from 51 s (24 atoms, 121 k-points) to 4.7 min (40 atoms, 88 k-points) on 16 vCPUs (AMD EPYC), summing to 14 min.", "r²SCAN single point, 3 runs (8 atoms, spin-polarised): from 2.2 min (1,936 k-points) to 5.0 min (2,288 k-points) on 4 vCPUs (AMD EPYC), summing to 10 min.", "Together these used 9.0 vCPU-hours.", "These runs were for 5 cuts of its faces together."]}}